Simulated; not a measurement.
{"formula": "Cd4Te3S", "space_group": "Pmn2_1", "property": "doping limits", "method": {"name": "r²SCAN+rVV10 supercells of the charged native defects, at one k-point, corrected for their size, and set against HSE06's band edges", "program": "VASP 6.6.1, with our DFT code for the band edges and the permittivity, and pydefect 0.10.1 for the correction", "known_error": "Where two crystals' limits differed by 0.75 eV or more, the one with the lower value had reached the higher measured carrier density in 26 of 26 p-type pairs, mostly against three oxides, and 36 of 47 n-type ones, and in wide gaps the limits can be too hopeful by 0.7 eV or more."}, "notes": ["The limits are from vacancies of Cd, Te and S; interstitial Cd, Te and S; the antisites S on Cd, Te on Cd, Cd on S and Cd on Te. Net charges are in brackets, with any spin. With its electrons paired, each is taken at its usual charges, or, if it has none, at growing charges of both signs, up to one that is too great for it, and beyond 4 only as far as its ions' full charges lead. Unpaired electrons are tried where one of those states has a level for them. A listed state needn't be the defect's stable one anywhere in the gap, and at a high charge may include carriers that the host traps beside it. The supercell has 48 atoms, and its images lie 10.7 Å apart. There, at one mean-value k-point, away from Γ, VASP relaxed 73 defect structures with PBEsol, and then, with r²SCAN+rVV10, each defect's best at each charge that it held. A relaxation stops, often at its first step in the second functional, once it is predicted to gain under 4 meV more in the first or 8 meV in the second, and that gain is counted. One that runs out of steps may have up to 50 meV left. The size correction (after Kumagai and Oba) uses a static permittivity of 9.9 to 10.5 by axis.", "A limit is the Fermi level at which the first of these native defects costs nothing, and says nothing of whether a dopant dissolves or is shallow.", "The remaining notes are on the crystal's structure and ground state.", "The gap in r²SCAN+rVV10 is typically 20 to 30% too narrow, by our tests.", "With spin–orbit coupling a gap in r²SCAN+rVV10 is usually too narrow, so it needn't be nearer the real one than the gap without."], "caution": "Some of these results are doubtful; see the notes after them.", "structure": {"cell": {"a": 8.967, "b": 7.758, "c": 7.35}, "sites": [["Cd", "2a", 0, 0.1373, 0], ["Cd", "2a", 0, 0.8262, 0.4629], ["Cd", "4b", 0.2339, 0.6756, 0.0019], ["Te", "2a", 0, 0.1593, 0.6167], ["Te", "4b", 0.248, 0.3298, 0.1184], ["S", "2a", 0, 0.8284, 0.1166]], "relaxed_in": "r²SCAN+rVV10", "starting_structure": "a calculated one from the Alexandria database"}, "values": {"host_band_gap_eV": 1.64, "p_type_limit_above_valence_band_eV": -0.21, "n_type_limit_below_conduction_band_eV": -0.41, "growth_for_these_limits": "the best for each doping"}, "ground_state": {"method": "r²SCAN+rVV10", "program": "our DFT code", "energy_above_hull_meV_per_atom": 14, "magnetic_order": "none"}, "notes_on_the_results": {"notes": ["Aligned by the mean electrostatic potential, HSE06's valence-band top lies 0.24 eV below r²SCAN+rVV10's, and its conduction-band bottom 0.19 eV above r²SCAN+rVV10's, whose gap is 1.21 eV with the supercell's settings. These values leave out spin–orbit coupling, which narrows the ground state's gap by 0.19 eV. The chemical potentials are bounded by the crystal's competing phases, calculated in our DFT code with r²SCAN+rVV10 at 0 K. Any lower form of its own formula is ignored. These energies put the crystal 14 meV per atom above its competing phases of other formulas, which is within the functional's error, so it is taken as level with them, which narrows the chemical potentials' range or fixes them.", "p-type limit: −0.21 eV, counted from the valence-band top into the gap, and so inside the band. Only with the Fermi level there would interstitial Cd (2+) cost nothing. By HSE06's edges that is too near the edge to tell whether p-type doping is hindered. This is with chemical potentials, counted from the elements at 0 K, of −1.03 eV for Cd, 0.00 eV for Te and −0.54 eV for S, in equilibrium with elemental Te, solid CdS from the Materials Project and solid CdTe from the Materials Project.", "In that growth, with the Fermi level at the valence-band top, the formation energies, in the order in which the donors would pin it, are 0.42 eV for interstitial Cd (2+), 0.72 eV for Te on Cd (2+), 0.98 eV for the Te vacancy (2+), 1.17 eV for the S vacancy (2+), 0.85 eV for Te on Cd (+, spin 1/2), 3.49 eV for Cd on S (4+), 2.72 eV for Cd on S (3+, spin 1/2), 2.15 eV for S on Cd (2+), 2.16 eV for Cd on S (2+), 2.24 eV for Cd on Te (2+), 1.39 eV for interstitial Cd (+, spin 1/2), 2.02 eV for S on Cd (+, spin 1/2), 3.08 eV for Cd on S (+, spin 1/2), 3.12 eV for Cd on Te (+, spin 1/2) and 3.22 eV for the Te vacancy (+, spin 1/2). Where a defect costs more at a greater charge, by these energies it never takes that charge with the Fermi level in the gap. Interstitial Cd (2+) has 5 Te at 2.90 to 3.37 Å, 3 Cd at 3.12 to 3.27 Å and 1 S at 3.49 Å.", "n-type limit: −0.41 eV, counted from the conduction-band bottom into the gap, and so inside the band. Only with the Fermi level there would the Cd vacancy (2−) cost nothing. This is with chemical potentials, counted from the elements at 0 K, of 0.00 eV for Cd, −1.03 eV for Te and −1.57 eV for S, in equilibrium with elemental Cd, solid CdS from the Materials Project and solid CdTe from the Materials Project.", "In that growth, with the Fermi level at the conduction-band bottom, the formation energies, in the order in which the acceptors would pin it, are 0.82 eV for the Cd vacancy (2−), 1.40 eV for the S vacancy (2−), 1.64 eV for the Te vacancy (2−), 2.79 eV for the S vacancy (3−, spin 1/2), 2.80 eV for the Te vacancy (3−, spin 1/2), 4.49 eV for Cd on Te (4−), 2.31 eV for Cd on Te (2−), 3.52 eV for Cd on S (3−, spin 1/2), 4.71 eV for Cd on S (4−), 3.67 eV for Cd on Te (3−, spin 1/2), 1.24 eV for the S vacancy (−, spin 1/2), 2.50 eV for interstitial S (2−), 2.54 eV for Cd on S (2−), 3.48 eV for interstitial Te (2−), 1.75 eV for the Te vacancy (−, spin 1/2), 1.98 eV for Cd on Te (−, spin 1/2), 2.08 eV for the Cd vacancy (−, spin 1/2), 2.25 eV for Cd on S (−, spin 1/2), 2.86 eV for interstitial S (−, spin 1/2) and 3.26 eV for interstitial Te (−, spin 1/2). Where a defect costs more at a greater charge, by these energies it never takes that charge with the Fermi level in the gap. Around the Cd vacancy (2−), its nearest S (at first 2.55 Å away) moves about 0.1 Å inwards, and its 3 nearest Te (at first 2.83 Å away) move about 0.25 Å inwards.", "S on Cd (4+), S on Cd (3+), Te on Cd (4+), Te on Cd (3+), Cd on Te (4+) and Cd on Te (3+) are left out, since each doesn't hold that charge here, and takes electrons from the valence band or from distant atoms. Whether a defect holds a charge was tested only in PBEsol or r²SCAN, so a state that is left out might be held with the Fermi level between r²SCAN's band edge and HSE06's. The p-type limit lies beyond r²SCAN's own band edge, so such a state could pin the Fermi level sooner. A hole or an electron in a wide orbital that is made of a band's own states is taken to move with that band's edge from r²SCAN to HSE06. The formation energies above include that change, which is 0.19 eV for the Te vacancy (+, spin 1/2), 0.19 eV for the S vacancy (3−, spin 1/2), 0.24 eV for the Cd vacancy (−, spin 1/2) and 0.19 eV for Cd on Te (3−, spin 1/2).", "The remaining notes are on the crystal's structure and ground state.", "The ground state's band edges weren't searched for again with spin–orbit coupling, so its gap with that may be too wide."]}, "run_times": {"this_property": ["Our DFT code, r²SCAN single point, 2 runs (16 atoms): 22 s (3×3×3 k-mesh) and 55 s (96 k-points) on 4 vCPUs (AMD EPYC).", "Our DFT code, r²SCAN single point with band energies (16 atoms, 3×3×3 k-mesh, bands at 57 k-points): 32 s on 16 vCPUs (AMD EPYC).", "Our DFT code, r²SCAN single point with band energies (16 atoms, 3×3×3 k-mesh, bands at 4 k-points): 27 s on 4 vCPUs (AMD EPYC).", "Our DFT code, HSE06 single point (16 atoms, 36 k-points): 2.6 min on 32 vCPUs (AMD EPYC).", "Our DFT code, r²SCAN single point with band energies (16 atoms, 54 k-points, bands at 4 k-points): 31 s on 4 vCPUs (AMD EPYC).", "Our DFT code, r²SCAN DFPT Γ-point phonons, permittivity and Born charges with their ground state (16 atoms, 54 k-points, 250-point k-mesh for the density and further k-points of its own for the field's response): 7.2 min on 16 vCPUs (AMD EPYC).", "pydefect, finite-size charge corrections, 108 runs: 2 to 4 s each on 4 vCPUs, summing to 4.0 min.", "Its runs, timed or not, include those on the perfect crystal, and any on an element, but not those behind its hull of competing phases."]}}